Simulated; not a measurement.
{"formula": "K2SnBr6", "space_group": "P4/mnc", "property": "refractive index and optical absorption", "method": {"name": "r²SCAN+rVV10 by independent particles, moved to HSE06's gap, without excitons, local fields, phonons or spin–orbit coupling", "program": "dft", "known_error": "In our tests on 54 crystals with direct gaps over 1.2 eV, it missed the refractive index measured below the gap by 3% on average, while Abbe numbers were about a quarter too high, and absorption near the edge was often only half the measured."}, "notes": ["The onsets share the error of HSE06's gap. In our tests on 31 oxides and halides of Zn, Cd, Ga, In, Ge, Sn or Sb, HSE06's gap was nearly always narrower than the measured one, by 0.55 eV on average.", "The remaining notes are on the crystal's structure and ground state.", "The gap of a halide in r²SCAN+rVV10 is typically 25 to 35% too narrow, by our tests."], "caution": "Some of these results are doubtful; see the notes after them.", "structure": {"cell": {"a": 7.227, "c": 10.944}, "sites": [["K", "4d", 0, 0.5, 0.25], ["Sn", "2a", 0, 0, 0], ["Br", "4e", 0, 0, 0.2406], ["Br", "8h", 0.1988, 0.3016, 0]], "relaxed_in": "r²SCAN+rVV10", "starting_structure": "a calculated one from the Open Quantum Materials Database"}, "values": {"refractive_index_at_long_wavelengths": 1.9, "electronic_permittivity": 3.61, "refractive_index_at_589_nm": 1.98, "refractive_index_at_589_nm_by_polarisation": {"across c": 1.99, "along c": 1.95}, "birefringence_at_long_wavelengths": 0.025, "birefringence_at_589_nm": 0.044, "abbe_number": null, "onset_of_direct_absorption_at_1_per_μm_eV": 2.87, "onset_above_band_gap_eV": 0.24, "onset_of_direct_absorption_at_10_per_μm_eV": 3.41, "direct_absorption_at_589_nm_per_μm": 0, "efficiency_of_an_ideal_solar_cell_0.5_μm_thick_by_direct_absorption_percent": 5.7}, "ground_state": {"method": "r²SCAN+rVV10", "program": "dft", "energy_above_hull_meV_per_atom": 0, "magnetic_order": "none"}, "notes_on_the_results": {"notes": ["Every transition is moved up by 0.67 eV, which makes the least direct gap 2.63 eV, as in HSE06. That is also its band gap.", "The transition across r²SCAN+rVV10's least direct gap, at Γ, is forbidden or nearly so: its Kane energy 2|p|²/m is under 0.01 eV. The first transition at that point whose mean Kane energy is 1 eV or more lies 0.22 eV higher.", "Some polarisation reaches 1 per μm at 2.85 eV, and at 3.06 eV all of them do, a spread of 0.21 eV. By axis, it is first reached at 2.85 eV across c and 3.06 eV along c.", "Up to 10 eV, the mean ε₂, smoothed, has peaks of 1.9 at 3.8 eV, 4.4 at 6.5 eV, 4.8 at 7.8 eV and 5.9 at 9.2 eV.", "The mean index rises by 0.0842 from 656 to 486 nm, for an Abbe number of 11.6, which doesn't count, since the crystal absorbs at or near those wavelengths.", "Sunlight (AM1.5G) offers 4.7 mA/cm² above the band gap of 2.63 eV, of which a film 500 nm thick on a mirror, with no reflection at its front, absorbs 2.7. With only the radiative loss of a perfect absorber with that gap, a film's efficiency would be 5.7%.", "Spin–orbit coupling, which is left out, narrows the least direct gap by 0.12 eV, and may move the onsets by as much."]}, "run_times": {"this_property": ["HSE06 single point with band energies (18 atoms, 32 k-points, bands at 1 k-point): 39 s on 32 vCPUs (AMD EPYC).", "r²SCAN+rVV10 single point with independent-particle optics, 2 runs (18 atoms, 36 k-points): 30 s (1 k-point for the optics, 35 empty bands) and 6.0 min (99 empty bands) on 4 vCPUs (AMD EPYC).", "Together these used 47 vCPU-minutes."]}}